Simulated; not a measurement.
{"film": "amorphous Ga–Zn oxide (Ga:Zn = 1:5)", "defect": "two H in an oxygen vacancy", "method": "Plane-wave PAW DFT in VASP 6.6.1, with the potentials In_d, Ga_d_GW, Zn, O and H, at 450 eV, in a periodic amorphous cell of about 72 metal atoms, made self-consistent at the one k-point (¼, ¼, ¼). Each run begins with a rough one in PBEsol, which in a charged cell gives a BRMIX warning, as it starts from neutral atoms. Every run is a single point at a structure that r²SCAN relaxed in our DFT code, in a cell that a learned potential had quenched. A defect's structure is a minimum from a search about one site. It needn't be the lowest there, nor its charge the stable one. The cell has one defect for about 100 O, and a uniform background cancels any charge. Its O are matched to the perfect film's by the least movement, which also names any vacant site, and a distance from the defect is from the nearest of that site and its H. r²SCAN and LAK are meta-GGAs, and HSE06 is a screened hybrid. A quadrupole coupling, as NMR sees it, is C_Q = eQV_zz/h, where V_zz is the largest principal value in size of the electric field gradient at the nucleus, with the atoms at rest and no spin. η is that tensor's asymmetry, from 0 to 1, and near 1 the sign of C_Q means little. Q is 2.85783 for ²H, −25.58 for ¹⁷O, 772 for ¹¹⁵In, 107 for ⁷¹Ga and 122 for ⁶⁷Zn, in mb (Pyykkö, Mol. Phys. 116, 1328, 2018), the last good to 8%. The cores are frozen, so their polarisation is left out. The atoms described are any H, any hydroxyl's O, the nearest metal to any H on metal and, where electrons are trapped, the nearby metal or pair of metals whose spheres gain most s electrons in r²SCAN. Beside an H, those must also match the metals that hold the electrons in our DFT code. If that leaves no O or no metal, the most changed one is added, which is that within 4 Å whose 1s level the defect moves most, up or down. In, Ga and Zn count as bonded to O within 2.65, 2.35 and 2.5 Å, and to H within 2.45, 2.2 and 2.25, and H to O within 1.3.", "film's_making": "The film is modelled by 7 cubic, periodic and stoichiometric cells of 150 atoms, with no surface and no hydrogen of their own. A learned potential cooled each from a melt, at 30 K/ps from 1,900 to 700 K, at no pressure. Most compositions were cooled more slowly, but those like this one then tend to crystallise. 1 more of this film's cells was dropped for beginning to crystallise. r²SCAN relaxed the cells to zero pressure, though a cube keeps a shear stress of about 1 GPa, and aged them: it put a vacancy (neutral, and +2) or a proton at each O, or a hydride beside each metal atom, relaxed, undid that and relaxed again, and kept any form that was over 0.04 eV lower with no O–O or metal–metal bond. A wider search can still find lower ones. A sputtered or ALD film isn't made so, and its structure may differ.", "known_errors": "Against PySCF's r²SCAN with all electrons in 11 small molecules, the gradients at In, Ga and Zn were on average 10 to 12% too small with the usual potentials, and 2 to 4% with semicore ones, which free the next s and p shells. With either they were about 4% too small at O, and 3% too large at H. In four cells of amorphous InGaZnO₄, semicore potentials raised In's by 10%, Ga's by 9% and Zn's by 4%. No value here is corrected for that. In five defects' cells with the usual potentials, a cutoff of 600 eV or four k-points moved an element's in r²SCAN by under 1% on average. No larger cell was tried, and no second code has repeated a film.", "lab_check": "Against seven measured couplings of Zn, Ga and O in crystalline oxides and hydroxides, r²SCAN's median miss was 20%, which misses our bar of 15%, LAK's 20% and HSE06's 18%. r²SCAN's were 20 to 26% too small at three Ga, 43% at the one Zn, and up to 17% too large at three O. With semicore potentials, which we tried afterwards, its median miss was 18%. We found none at In or H, or in a film.", "series": "Quadrupole couplings: pairs of H in oxygen vacancies in amorphous Ga–Zn oxide (Ga:Zn = 1:5)", "cell": {"name": "cell 1, site 86", "atoms_with_no_defect": "Ga12 Zn60 O78", "side_Å": 12.43, "film's_density_g/cm³": 5.27}, "charge": "0", "hydrogen_is": "two H on metals", "metals_about_the_vacant_site_in_the_perfect_film": "Ga2Zn", "atoms_within_4_Å_of_the_defect_or_described_below,_by_their_numbers_in_this_cell,_xyz_in_Å": "the vacant site: 0.02 0.04 0.23; H 149: 0.00 0.00 0.00; H 150: 2.69 -0.04 -3.40; Ga 8: -1.52 0.10 -0.44; Ga 4: 1.50 0.05 -4.56; Zn 20: 4.27 -0.08 -4.05; Zn 54: 1.61 -0.13 -0.73; O 82: 2.48 -0.63 0.94; O 121: 1.25 1.85 -4.63; O 145: 2.39 -0.78 -6.00; O 112: 4.90 -1.66 -3.10; O 136: 0.24 -1.14 -4.14; O 127: 2.19 1.62 -1.23; O 111: 5.18 1.07 -2.83; O 118: -2.11 1.81 -0.57; O 143: 1.59 -1.90 -1.54; Zn 19: 3.46 -2.51 -2.17; O 97: -1.85 -1.02 -1.95; O 75: -2.76 -0.86 0.51; Ga 0: 1.96 0.25 2.44; Zn 35: 1.62 2.74 -2.89; Zn 48: 4.21 1.43 -1.23; O 88: 0.43 -0.30 3.22; Zn 70: -0.18 -1.99 -2.50; O 95: -1.36 1.78 2.56; O 101: 4.76 0.49 -5.88; O 119: 1.92 2.06 2.11; Zn 58: 1.72 -3.08 0.05; O 79: 0.82 -3.10 1.66; Zn 64: 0.13 3.03 2.29; Zn 62: 2.30 2.88 0.31; Ga 10: 3.23 0.55 5.43; O 142: 3.22 3.73 -3.13; Zn 43: 0.77 -2.14 3.36; Zn 71: 2.14 -2.59 6.13; Zn 34: -6.12 -0.57 -1.89; Ga 2: -3.28 -0.98 2.21; Zn 55: -1.72 2.63 -2.45", "about_this_form": ["The film doesn't go back once this defect is undone, so its changes include a lasting rearrangement."], "nuclei": [{"nucleus": "²H of atom 149", "is": "an H on metal", "neighbours_(and_how_many_O_each_metal_has)": "Ga at 1.59 Å (3 O), Zn at 1.77 Å (3 O); nearest O at 2.73 and 2.84 Å", "C_Q_MHz": {"r²SCAN": 0.09, "LAK": 0.094, "HSE06": 0.093}, "η": {"r²SCAN": 0.15, "LAK": 0.14, "HSE06": 0.15}}, {"nucleus": "²H of atom 150", "is": "an H on metal", "neighbours_(and_how_many_O_each_metal_has)": "Ga at 1.66 Å (3 O), Zn at 1.71 Å (3 O); nearest O at 2.68 and 2.71 Å", "C_Q_MHz": {"r²SCAN": 0.058, "LAK": 0.06, "HSE06": 0.06}, "η": {"r²SCAN": 0.61, "LAK": 0.61, "HSE06": 0.63}}, {"nucleus": "¹⁷O of atom 95", "is": "the most changed O within 4 Å", "neighbours_(and_how_many_O_each_metal_has)": "Zn at 1.97 Å (4 O), Ga at 1.97 Å (5 O), Zn at 2.03 Å (5 O)", "from_the_defect_Å": 3.22, "in_the_perfect_film": "Ga at 1.86 Å (4 O), Zn at 1.93 Å (4 O), Zn at 2.10 Å (4 O), Zn at 2.19 Å (4 O)", "moved_from_there_Å": 0.52, "in_the_perfect_film_in_r²SCAN": {"C_Q_MHz": -2.2, "η": 0.61}, "C_Q_MHz": {"r²SCAN": 5.45, "LAK": 5.25, "HSE06": 5.53}, "η": {"r²SCAN": 0.42, "LAK": 0.41, "HSE06": 0.44}}, {"nucleus": "⁷¹Ga of atom 8", "is": "the nearest metal to an H on metal", "neighbours": "O at 1.81, 1.84 and 1.91 Å; H at 1.59 Å; nearest metal Zn at 2.87 Å", "from_the_defect_Å": 1.59, "in_the_perfect_film": "O at 1.80, 1.81, 1.83 and 1.87 Å; nearest metal Zn at 2.82 Å", "moved_from_there_Å": 0.13, "in_the_perfect_film_in_r²SCAN": {"C_Q_MHz": 15.9, "η": 0.22}, "C_Q_MHz": {"r²SCAN": 19.6, "LAK": 19.6, "HSE06": 20.2}, "η": {"r²SCAN": 0.23, "LAK": 0.23, "HSE06": 0.24}}, {"nucleus": "⁷¹Ga of atom 4", "is": "the nearest metal to an H on metal", "neighbours": "O at 1.78, 1.81 and 1.89 Å; H at 1.66 Å; nearest metal Zn at 2.82 Å", "from_the_defect_Å": 1.66, "in_the_perfect_film": "O at 1.78, 1.81, 1.84 and 1.96 Å; nearest metal Zn at 2.68 Å", "moved_from_there_Å": 0.54, "in_the_perfect_film_in_r²SCAN": {"C_Q_MHz": 28.4, "η": 0.14}, "C_Q_MHz": {"r²SCAN": -22.3, "LAK": -22.3, "HSE06": -23.4}, "η": {"r²SCAN": 0.69, "LAK": 0.69, "HSE06": 0.69}}], "other_atoms_within_4_Å": {"columns": "the atom (and its neighbours), its distance from the defect in Å, C_Q in MHz in the perfect film in r²SCAN, the same here in r²SCAN, LAK and HSE06, and η here in r²SCAN", "rows": ["Zn 20 (3 O and 1 H, was 4 O) 1.71 34.4 12.5 12.2 12.6 0.41", "Zn 54 (3 O and 1 H, was 4 O) 1.77 -13.0 24.6 24.7 25.1 0.86", "O 82 (GaZn2, was Zn4) 2.65 -1.66 4.40 4.11 4.60 0.69", "O 121 (GaZn3) 2.68 3.88 4.22 3.98 4.37 0.83", "O 145 (Ga2Zn, was Ga2Zn2) 2.71 0.70 5.79 5.48 5.96 0.64", "O 112 (Zn4) 2.76 2.82 2.77 2.57 2.85 0.78", "O 136 (GaZn2) 2.78 4.41 3.93 3.55 4.16 0.84", "O 127 (Zn4) 2.79 -2.76 -1.51 -1.41 -1.56 0.59", "O 111 (Zn4, was Zn3) 2.79 4.47 2.80 2.65 2.88 0.79", "O 118 (GaZn3) 2.84 3.45 2.75 2.55 2.86 0.58", "O 143 (Zn4) 2.85 1.90 1.77 1.72 1.78 0.50", "Zn 19 (4 O) 2.86 18.1 18.8 19.0 19.4 0.84", "O 97 (GaZn3) 2.87 2.19 1.69 1.62 1.73 0.87", "O 75 (Ga2Zn) 2.94 5.12 4.94 4.55 5.16 0.55", "Ga 0 (4 O) 2.95 11.6 14.9 15.0 15.6 1.00", "Zn 35 (4 O) 3.03 15.6 -17.4 -17.5 -18.0 0.63", "Zn 48 (4 O) 3.03 23.5 -21.4 -21.8 -22.4 0.72", "O 88 (Ga2Zn) 3.04 5.49 5.90 5.47 6.10 0.37", "Zn 70 (4 O) 3.20 27.5 17.0 17.2 17.0 0.90", "O 101 (GaZn3) 3.27 2.51 -2.05 -1.98 -2.11 0.29", "O 119 (GaZn3) 3.35 -2.02 2.39 2.23 2.49 0.96", "Zn 58 (4 O) 3.53 -24.1 -29.2 -29.4 -30.4 0.51", "O 79 (GaZn2) 3.55 3.86 4.19 3.74 4.41 0.68", "Zn 64 (4 O) 3.63 37.9 35.5 36.1 35.8 0.15", "Zn 62 (4 O) 3.64 21.4 -18.1 -18.4 -19.1 0.30", "Ga 10 (4 O) 3.69 26.7 20.7 20.6 21.4 0.61", "O 142 (Zn3) 3.82 6.36 5.11 4.81 5.26 0.33", "Zn 43 (4 O) 3.89 13.4 -21.8 -22.0 -22.8 0.55", "Zn 71 (3 O, was 4 O) 3.90 20.9 47.2 47.7 48.6 0.67", "Zn 34 (5 O, was 4 O) 3.96 17.9 13.2 13.5 13.3 0.56", "Ga 2 (4 O) 3.99 -20.4 21.0 21.0 21.8 0.84", "Zn 55 (4 O) 3.99 15.3 26.5 26.9 27.1 0.47"]}, "run_times": ["r²SCAN ground state, with core levels and field gradients, in VASP, 2 runs (150 to 151 atoms): 291 to 457 s each on 16 vCPUs (AMD EPYC, Intel Xeon).", "LAK ground state, with core levels and field gradients, in VASP (151 atoms): 567 s on 16 vCPUs (AMD EPYC).", "HSE06 ground state, with core levels and field gradients, in VASP (151 atoms): 3,334 s on 16 vCPUs (AMD EPYC)."]}